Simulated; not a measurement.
{"material": "amorphous SiO₂/largely crystalline HfO₂ with an oxide layer of 75% Al and 25% Y", "family": "dipole layers between amorphous silica and largely crystalline hafnia", "design": {"dopant": "Al", "codopant": "Y", "share": 25}, "added_cations_1e14_per_cm2": {"Al": 5.44, "Y": 1.81}, "method": "Learned potentials made this structure. NEP89 quenched the two films, and PET-MAD relaxed them, and then, with every mass set to 25 u, melted the middle of the stack at 5000 K, held it at 3200 K for 4.5 ps, cooled it to 1400 K in 9 ps and then to 100 K, and relaxed it. r²SCAN at 500 eV (PAW, Γ point, dipole correction) then relaxed it for up to 12 steps, towards 0.12 eV/Å. Atoms tagged 0 stayed where the potentials put them, and those tagged 2 moved as one body. The undoped stacks' and crystalline oxides' values were calculated beforehand in the DFT code, with the same PAW files. A threshold shift is the vacuum step of a blank, which is the same stack with a layer of HfO₂, less this stack's.", "check_against_measurements": "This method missed its check: for six elements, differences between mean shifts were 0.32 V off, where 0.25 was allowed and predicting no change gives 0.44. That supports a large change's direction, and not its size. The other quantities are unchecked. Measured with Al alone, in other stacks: +40 mV for each 10¹⁴/cm² (Suarez-Segovia et al., IEEE Electron Device Letters), and +0.12 V for 0.56 nm of its oxide (Zheng et al., IEEE Transactions on Electron Devices, 2022). Measured with Y alone, in other stacks: −0.14 V for 0.1 nm of its oxide, and −0.22 V for 0.7 nm (Zheng et al., IEEE Transactions on Electron Devices, 2022).", "limits": "There is no silicon channel, gate metal or fixed charge, and the layer was put at the interface by hand. The potentials have no explicit long-range electrostatics. PET-MAD's energies favour large dipoles more than r²SCAN's do, so it probably exaggerates differences between layers. The slab's free faces can set its gap. The melt's height is fixed by an assumed volume for each oxide, which the added thickness mostly repeats.", "note": "This is one small glass. Its step scatters from glass to glass by 0.6 to 1.2 V, depending on the layer, so only the mean of many is a prediction. A state's shares are as the DFT code divides it among the atoms, and another division would give other shares.", "zero_of_the_shifts": "The blank only adds HfO₂ to HfO₂, which should shift nothing, yet its vacuum step lies 0.26 ± 0.05 V from that of the stack with no layer, for an unknown cause. So the zero of these shifts is unsure by about that much, and those from the blank were mostly more negative than the measured ones. This layer's mean shift is negative from the blank and positive from the stack with no layer, so the calculation doesn't show which way it moves a threshold.", "threshold_shift_of_all_cells_V": {"mean": -0.074, "standard_error": 0.081, "cells": 128, "mean_from_the_stack_with_no_layer": 0.19}, "r2SCAN": {"vacuum_step_hafnia_less_silica_eV": -2.044, "slab_gap_eV": 4.053, "highest_filled_state_shares": {"O": 0.95, "Si": 0.03, "Hf": 0.0, "Y": 0.01, "Al": 0.0}, "lowest_empty_state_shares": {"O": 0.4, "Si": 0.0, "Hf": 0.6, "Y": 0.0, "Al": 0.0}, "threshold_shift_V": 0.12, "largest_force_left_eV_per_angstrom": 0.795, "dopants": {"Al": {"effective_coordination_number": 4.1, "oxygen_bond_angstrom": 1.78, "share_of_its_oxygens_on_Si": 0.32, "share_of_its_oxygens_on_Hf": 0.58}, "Y": {"effective_coordination_number": 5.3, "oxygen_bond_angstrom": 2.291, "share_of_its_oxygens_on_Si": 0.64, "share_of_its_oxygens_on_Hf": 0.18}}, "Si_O_Si_bridges": 44, "oxygens_on_one_Si": 9, "O_O_bonds": 0}, "structure_from_the_learned_potentials": {"cell_angstrom": [10.5, 10.5, 29.0], "elements": "O O O O O Si O Si O O O O Si O Si O Si O Si O O O O Si O Si Si Si O Si O O O Si O Si Si O Si Si O O Si O O Si O Si O O O O O O O Si Si O O O O Si O O O O O O Si O O Si O O O O Hf O Hf Hf Hf Hf O O O O O O O Hf O O O O O O Hf O Hf Hf O O O O O O Hf O O O O Hf O Hf O O O Hf O Hf O O O O Hf O O O O O Hf Hf Hf O O Hf Hf O O Hf O Hf Hf Hf Y O O O O O Al O Al Al O Y Al O O O Al O Al O", "tags": "11101000101010011001111111101001000111111101001000110011101000000100001011211122222121222121112122121111212211212121222222112212221211111211211211111111111111111111", "positions_angstrom": [[4.665, 1.537, 10.809], [2.072, 7.935, 10.242], [7.061, 7.895, 11.58], [7.817, 4.798, 8.198], [0.812, 3.891, 12.61], [1.522, 1.25, 6.447], [5.402, 3.393, 7.941], [4.64, 0.647, 6.578], [6.045, 9.746, 12.865], [2.52, 8.545, 5.627], [4.154, 4.83, 9.958], [1.077, 5.396, 6.928], [4.733, 0.31, 9.713], [9.558, 6.74, 8.159], [8.636, 4.002, 7.042], [9.508, 0.982, 9.532], [1.17, 8.392, 11.586], [3.071, 0.876, 6.333], [10.462, 2.067, 8.801], [2.12, 8.533, 12.907], [10.364, 7.58, 12.218], [6.409, 5.287, 11.359], [4.74, 1.838, 13.617], [0.349, 4.314, 14.136], [1.867, 9.716, 15.588], [9.668, 7.247, 13.699], [5.387, 2.915, 14.87], [1.106, 8.886, 6.345], [4.244, 8.177, 17.688], [4.436, 5.568, 5.946], [0.708, 10.421, 5.884], [0.726, 2.86, 10.063], [4.964, 9.688, 5.945], [10.241, 6.297, 6.74], [1.336, 2.779, 5.842], [6.853, 9.559, 11.514], [4.766, 5.212, 11.46], [8.324, 10.227, 11.471], [4.056, 2.282, 12.127], [9.748, 0.318, 11.022], [4.445, 6.501, 12.333], [8.856, 5.669, 10.723], [2.011, 4.146, 6.474], [0.442, 9.739, 10.995], [1.316, 8.785, 7.971], [4.153, 4.334, 8.426], [2.453, 1.984, 12.079], [5.995, 3.208, 6.417], [0.04, 7.7, 5.962], [4.352, 5.691, 7.567], [10.135, 5.731, 13.995], [0.007, 8.239, 14.802], [7.597, 3.036, 6.311], [9.241, 5.176, 6.072], [3.277, 10.085, 9.648], [0.952, 2.587, 11.677], [7.357, 6.483, 10.875], [9.753, 3.099, 7.783], [7.326, 6.869, 9.322], [5.626, 4.54, 5.552], [3.855, 8.33, 7.866], [4.02, 8.399, 6.236], [4.667, 7.1, 5.5], [5.421, 1.825, 5.813], [1.115, 1.322, 7.992], [5.989, 9.903, 10.181], [2.792, 3.655, 7.827], [5.012, 0.698, 8.163], [2.661, 8.774, 8.888], [3.067, 4.83, 5.432], [4.41, 3.833, 12.224], [8.626, 5.834, 9.128], [5.478, 2.912, 19.339], [5.641, 0.228, 19.818], [2.165, 1.959, 23.566], [2.128, 5.486, 19.883], [3.985, 9.442, 19.394], [5.634, 8.193, 19.807], [7.415, 8.357, 23.14], [2.164, 5.771, 22.044], [0.415, 8.358, 23.142], [0.415, 3.107, 23.142], [7.415, 6.884, 21.752], [9.196, 0.191, 19.886], [0.414, 9.609, 21.557], [3.89, 0.417, 17.818], [0.416, 1.636, 21.752], [5.666, 7.212, 23.566], [0.415, 4.358, 21.559], [5.672, 6.723, 18.354], [9.163, 9.651, 23.513], [5.705, 6.563, 15.922], [0.223, 8.145, 17.517], [8.092, 7.383, 13.874], [9.164, 1.959, 23.565], [9.198, 2.886, 19.663], [3.916, 8.357, 23.143], [7.414, 1.634, 21.751], [5.855, 1.39, 18.031], [5.664, 5.77, 22.044], [6.761, 5.035, 17.786], [2.023, 2.905, 19.743], [5.622, 5.427, 19.956], [8.621, 5.888, 16.323], [2.164, 7.21, 23.568], [9.265, 8.164, 19.664], [5.664, 0.521, 22.041], [9.165, 7.21, 23.567], [7.439, 0.042, 17.959], [2.195, 8.2, 19.378], [3.913, 4.357, 21.56], [0.436, 9.261, 19.507], [7.414, 9.608, 21.556], [2.092, 6.749, 17.973], [3.913, 9.607, 21.558], [0.281, 2.633, 17.653], [2.162, 9.652, 23.516], [2.164, 0.522, 22.042], [0.415, 6.885, 21.753], [9.165, 0.522, 22.04], [5.664, 1.961, 23.566], [5.664, 4.402, 23.518], [4.158, 3.883, 15.121], [9.014, 5.42, 19.656], [7.414, 3.106, 23.142], [3.915, 1.635, 21.753], [0.508, 5.526, 17.952], [3.914, 6.883, 21.756], [7.412, 4.358, 21.559], [2.162, 4.402, 23.519], [7.354, 3.975, 19.395], [9.165, 5.771, 22.043], [7.462, 9.197, 19.49], [2.042, 1.836, 15.899], [9.754, 0.585, 16.126], [2.138, 1.531, 18.254], [3.781, 4.198, 19.412], [9.164, 4.4, 23.515], [2.287, 0.222, 19.913], [9.142, 1.338, 18.207], [5.665, 9.652, 23.515], [0.346, 4.092, 19.423], [9.222, 6.701, 17.949], [3.915, 3.106, 23.143], [5.917, 7.69, 13.561], [2.505, 7.097, 15.903], [7.412, 7.724, 18.037], [0.6, 0.094, 18.028], [5.418, 1.691, 16.011], [1.529, 4.483, 15.234], [4.219, 7.52, 16.032], [3.247, 3.212, 17.651], [1.834, 8.228, 14.603], [7.026, 5.254, 15.993], [10.301, 1.482, 12.028], [3.752, 0.294, 15.205], [0.234, 9.548, 16.264], [7.543, 2.548, 17.858], [4.385, 8.772, 14.869], [9.979, 3.077, 14.717], [0.232, 2.051, 15.843], [3.84, 5.7, 17.999], [2.739, 3.538, 15.968], [6.694, 3.851, 14.95]]}, "structure_after_r2SCAN": {"cell_angstrom": [10.5, 10.5, 29.0], "elements": "O O O O O Si O Si O O O O Si O Si O Si O Si O O O O Si O Si Si Si O Si O O O Si O Si Si O Si Si O O Si O O Si O Si O O O O O O O Si Si O O O O Si O O O O O O Si O O Si O O O O Hf O Hf Hf Hf Hf O O O O O O O Hf O O O O O O Hf O Hf Hf O O O O O O Hf O O O O Hf O Hf O O O Hf O Hf O O O O Hf O O O O O Hf Hf Hf O O Hf Hf O O Hf O Hf Hf Hf Y O O O O O Al O Al Al O Y Al O O O Al O Al O", "tags": "11101000101010011001111111101001000111111101001000110011101000000100001011211122222121222121112122121111212211212121222222112212221211111211211211111111111111111111", "positions_angstrom": [[4.323, 1.87, 10.396], [2.185, 7.851, 10.175], [6.423, 7.873, 11.374], [7.817, 4.798, 8.198], [0.644, 3.524, 12.681], [1.522, 1.25, 6.447], [5.402, 3.393, 7.941], [4.64, 0.647, 6.578], [6.071, 9.572, 13.075], [2.52, 8.545, 5.627], [4.108, 4.836, 9.947], [1.077, 5.396, 6.928], [4.552, 0.447, 9.658], [9.558, 6.74, 8.159], [8.636, 4.002, 7.042], [9.453, 0.936, 9.439], [1.116, 8.258, 11.336], [3.071, 0.876, 6.333], [10.462, 2.067, 8.801], [1.866, 8.759, 12.737], [10.721, 7.01, 11.928], [6.264, 5.31, 11.478], [4.508, 1.38, 13.084], [-0.015, 3.924, 14.099], [1.256, 9.156, 15.354], [9.569, 6.723, 13.07], [4.917, 2.13, 14.525], [1.106, 8.886, 6.345], [3.46, 7.199, 17.11], [4.436, 5.568, 5.946], [0.708, 10.421, 5.884], [0.617, 2.809, 10.108], [4.964, 9.688, 5.945], [10.241, 6.297, 6.74], [1.336, 2.779, 5.842], [6.614, 9.486, 11.575], [4.626, 5.16, 11.472], [8.13, 10.038, 11.35], [3.818, 2.256, 11.871], [9.547, 0.101, 10.846], [4.113, 6.395, 12.353], [8.817, 5.41, 10.68], [2.011, 4.146, 6.474], [0.109, 9.37, 10.728], [1.316, 8.785, 7.971], [4.153, 4.334, 8.426], [2.275, 1.732, 11.962], [5.995, 3.208, 6.417], [0.04, 7.7, 5.962], [4.352, 5.691, 7.567], [9.914, 5.383, 13.853], [-0.541, 7.907, 14.167], [7.597, 3.036, 6.311], [9.241, 5.176, 6.072], [3.138, 10.144, 9.616], [0.783, 2.324, 11.65], [7.371, 6.442, 11.058], [9.753, 3.099, 7.783], [7.45, 6.921, 9.492], [5.626, 4.54, 5.552], [3.855, 8.33, 7.866], [4.02, 8.399, 6.236], [4.667, 7.1, 5.5], [5.421, 1.825, 5.813], [1.115, 1.322, 7.992], [5.697, 10.183, 10.448], [2.792, 3.655, 7.827], [5.012, 0.698, 8.163], [2.661, 8.774, 8.888], [3.067, 4.83, 5.432], [4.169, 3.77, 12.202], [8.626, 5.834, 9.128], [4.736, 1.944, 18.842], [4.89, -0.806, 19.272], [1.334, 0.9, 22.988], [1.316, 4.422, 19.324], [3.152, 8.41, 18.814], [4.787, 7.181, 19.26], [6.584, 7.297, 22.561], [1.332, 4.711, 21.465], [-0.416, 7.298, 22.563], [-0.416, 2.047, 22.563], [6.584, 5.824, 21.173], [8.34, -0.786, 19.308], [-0.417, 8.549, 20.978], [3.129, -0.528, 17.438], [-0.416, 0.576, 21.173], [4.835, 6.152, 22.987], [-0.416, 3.299, 20.98], [4.846, 5.779, 17.789], [8.332, 8.591, 22.934], [5.021, 5.821, 15.369], [-0.644, 7.308, 16.821], [8.023, 6.824, 12.674], [8.333, 0.9, 22.986], [8.413, 1.925, 19.08], [3.084, 7.297, 22.564], [6.583, 0.574, 21.172], [5.029, 0.44, 17.517], [4.833, 4.711, 21.465], [6.202, 4.25, 17.233], [1.244, 1.872, 19.211], [4.788, 4.432, 19.35], [7.813, 5.426, 15.55], [1.333, 6.15, 22.989], [8.455, 7.192, 19.049], [4.833, -0.538, 21.462], [8.334, 6.15, 22.988], [6.649, -0.863, 17.36], [1.359, 7.155, 18.605], [3.082, 3.297, 20.982], [-0.353, 8.242, 18.902], [6.583, 8.548, 20.977], [1.305, 5.755, 17.073], [3.082, 8.547, 20.98], [-0.395, 1.76, 17.143], [1.331, 8.592, 22.937], [1.333, -0.538, 21.463], [-0.416, 5.825, 21.174], [8.334, -0.538, 21.462], [4.833, 0.901, 22.988], [4.833, 3.343, 22.939], [3.676, 3.091, 14.832], [8.22, 4.453, 19.131], [6.583, 2.046, 22.563], [3.084, 0.575, 21.174], [-0.369, 4.704, 17.444], [3.083, 5.824, 21.177], [6.581, 3.298, 20.98], [1.33, 3.342, 22.94], [6.586, 3.025, 18.822], [8.334, 4.711, 21.464], [6.622, 8.29, 18.904], [1.335, 1.262, 15.11], [9.067, -0.073, 15.526], [1.367, 0.52, 17.755], [2.982, 3.21, 18.874], [8.333, 3.34, 22.936], [1.408, -0.855, 19.348], [8.331, 0.437, 17.644], [4.834, 8.592, 22.936], [-0.428, 3.17, 18.846], [8.374, 5.85, 17.368], [3.084, 2.046, 22.564], [5.72, 7.455, 13.439], [1.89, 6.513, 15.129], [6.548, 6.856, 17.485], [-0.288, -0.803, 17.509], [4.697, 0.802, 15.492], [1.132, 4.038, 15.273], [3.601, 6.877, 15.384], [2.626, 2.09, 17.186], [1.278, 7.862, 14.172], [6.336, 4.538, 15.448], [10.21, 1.133, 11.941], [3.006, -0.278, 14.278], [-0.47, 8.893, 15.788], [6.726, 1.639, 17.294], [3.968, 8.335, 14.559], [9.446, 2.798, 14.545], [-0.452, 1.391, 15.324], [3.003, 4.681, 17.371], [2.222, 2.743, 15.61], [6.231, 3.022, 14.595]]}, "run_times": ["melt and quench of 2 cells with the learned potential PET-MAD, 64 runs (164 atoms): 2,008 to 5,995 s each on 4 vCPUs (AMD EPYC, Intel Xeon).", "r²SCAN relaxation, 128 runs (164 atoms): 88 to 833 s each on 16 vCPUs (AMD EPYC, Intel Xeon).", "HSE06 single point, 4 runs (164 atoms): 411 to 614 s each on 16 vCPUs (AMD EPYC)."]}